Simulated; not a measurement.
{"step": "Mo(CH2CHCH2)* → Mo(CH2CHCH)* + H*", "face": "Mo(110)", "about": "Part of a network of reactions for the thermal atomic layer deposition of Mo on itself. The slab was cut from the crystal at rev-vdW-DF2's lattice (a = 3.149 Å), and is 6.7 Å thick, with its lowest 50% of atoms held. In rev-vdW-DF2's tests of this slab with Cl, CO and an adatom, a finer k-mesh than the energies' moved an energy of adsorption by up to 0.03 eV (1.5%), a wider cell (where the site was the same) by 0.02 eV (0.8%), and more held layers by 0.02 eV (0.9%), where the percentages are of those energies' mean size. ", "method": "Plane-wave PAW DFT in our DFT code. rev-vdW-DF2 made the structures and vibrations, from starts that learned potentials proposed, and r²SCAN+rVV10, optB88-vdW and RPBE are single points on those structures. optB88-vdW is close kin to rev-vdW-DF2, so their agreement shows little, and RPBE has no dispersion, so it binds large fragments too weakly. A star marks what is adsorbed. Each fragment is alone in its cell on a clean face, where a film that grows is crowded and rough. Energies are electronic, with no zero-point energy unless they say so. The slab is Mo64, with its lowest 32 atoms held, in a cell of 1.12 nm² by 22.5 Å, with a dipole correction. Its k-mesh is 2×2 shifted for structures and 3×3 for energies, which are extrapolated from a Gaussian smearing of 0.2 eV. Each energy had a search for lower electronic states. rev-vdW-DF2's also tested for a magnet, and the other methods have spin only where it found one. Wavenumbers are with the slab held still, so by the reduced mass the stretch of a bond to one of its atoms is too low, by up to about half where that atom is much the lighter. Reactants and products are each at their lowest found, and apart, from runs that aren't among those timed here. Atoms count as bonded within 1.22 times the sum of their covalent radii plus 0.1 Å, and hollows of different stacking aren't told apart.", "search": "The learned potential PET-MAD began 18 scans and 40 guesses with the bonds half made, and refined the lowest, which it also tried at 24 other places. Another learned potential climbed from 32 copies of the lowest tops. DFT tried 4 of the lowest paths, and a lower one may exist. Moves between sites and conformers are taken to be faster than the step. One calculator jumped between all these structures, which is the likely cause of any warning on its trajectory's energy.", "known_errors": ["Against 15 barriers of small molecules on Ru, Rh, Ir and NiAl, derived from measurements (three are those of functionals that match molecular beams, one of them RPBE), the mean absolute error was 0.41 eV (46% of the mean size) in rev-vdW-DF2, 0.50 (55%) in r²SCAN+rVV10, 0.35 (39%) in optB88-vdW and 0.16 (18%) in RPBE. On average rev-vdW-DF2 put the 7 from the gas 0.56 eV (77%) too low, the 5 splittings on the surface 0.29 eV (31%) too low and the 3 recombinations 0.28 eV (22%) too high. In rev-vdW-DF2, 29 differences between them of over 0.2 eV (0.87 on average) were 58% off, and 86% had the right sign. So rev-vdW-DF2 missed our pass mark (0.2 eV and 25%, with differences under 50% off and 85% right in sign). RPBE met it. Trends between faces are barely tested. No measured case had a halogen, a precursor or a large ligand, or was on Mo or a silicide.", "In all 26 whole reactions that were checked against tabulated enthalpies (of metal halides, carbonyls and RuO₄), all four methods put the way from the gaseous precursor to the film too far uphill, by a mean 1.6 to 1.9 eV a molecule (47% to 57% of the mean size). Their spread doesn't show this error, and how it's shared among the steps is unknown.", "A random 162 steps were searched again on PET-MAD alone, about three times as hard and from another seed. In rev-vdW-DF2 its top was over 0.1 eV lower (about 14% of a typical barrier) in 24, and that much higher in 11. Only 10 of the lower ones were converged saddles that lead to the products, and those were at most 0.5 eV lower.", "As a test of the program alone, VASP made r²SCAN+rVV10 single points on the same structures for 1099 steps of smaller fragments without spin. Its barriers differed from our DFT code's by a mean 0.004 eV (0.6% of their mean size), and by at most 0.03."], "outcome": "The top is a saddle that was converged on DFT's forces, with a negative curvature along its mode. DFT relaxations from its two sides gave the structures before and after it. Those could stop at 0.05 eV/Å, so either may be a shelf and no true minimum.", "top_above_the_reactants_eV": {"r²SCAN+rVV10": 0.89, "optB88-vdW": 0.88, "RPBE": 0.86}, "reaction_energy_eV": {"rev-vdW-DF2": -0.23, "r²SCAN+rVV10": -0.29, "optB88-vdW": -0.23, "RPBE": -0.24, "range": "0.06 eV, 24% of their mean size (0.06 eV without RPBE)", "signs": "agree"}, "rates": {"about": "By transition-state theory, at kT/h over the highest in free energy of the top and the two sides, with no tunnelling, diffusion or count of equivalent paths. Where two fragments meet, a constant is per site, and is to be multiplied by both coverages. The adsorbate's atoms vibrate harmonically on a rigid slab, with imaginary modes and those under 50 cm⁻¹ raised to that, which understates the entropy of what is loosely bound.", "°C": [200, 300, 400], "forward": {"rev-vdW-DF2_zero_point_change_to_the_top_eV": -0.15, "rev-vdW-DF2_prefactor_over_the_top_at_300_°C_per_s": "9.9e+12", "log10_rate_constant_per_s": {"rev-vdW-DF2": [5.7, 7.0, 8.0], "r²SCAN+rVV10": [5.0, 6.5, 7.5], "optB88-vdW": [5.1, 6.6, 7.6], "RPBE": [5.3, 6.7, 7.7], "range": [0.7, 0.5, 0.5], "range_without_RPBE": [0.7, 0.5, 0.5]}}, "backward": {"rev-vdW-DF2_zero_point_change_to_the_top_eV": -0.04, "rev-vdW-DF2_prefactor_over_the_top_at_300_°C_per_s": "9.1e+12", "log10_rate_constant_per_s": {"rev-vdW-DF2": [2.0, 4.0, 5.4], "r²SCAN+rVV10": [0.8, 2.9, 4.5], "optB88-vdW": [1.5, 3.6, 5.0], "RPBE": [1.6, 3.6, 5.0], "range": [1.2, 1.1, 0.9], "range_without_RPBE": [1.2, 1.1, 0.9]}}}, "in_rev-vdW-DF2": {"apart": {"Mo(CH2CHCH2)*": "Mo to 4 Mo; C to 3 Mo; H to 1 Mo; C to 1 Mo; C to 2 Mo", "Mo(CH2CHCH)*": "Mo to 4 Mo; C to 3 Mo; H to 1 Mo (×2); C to 1 Mo; C to 2 Mo", "H*": "H to 3 Mo"}, "along_the_path": {"before": {"eV_against_the_top_on_the_structures_mesh": -0.24, "parting_C7–H8_Å": 1.16, "bonded": "Mo to 4 Mo; C to 2 Mo (×2); H to 1 Mo (×2); C to 1 Mo"}, "top": {"eV_against_the_top_on_the_structures_mesh": 0.0, "parting_C7–H8_Å": 1.53, "bonded": "Mo to 4 Mo; C to 2 Mo (×2); H to 1 Mo (×2); C to 1 Mo"}, "after": {"eV_against_the_top_on_the_structures_mesh": -0.93, "parting_C7–H8_Å": 2.86, "bonded": "Mo to 4 Mo; C to 2 Mo (×2); H to 1 Mo; C to 1 Mo; H to 3 Mo"}}, "at_the_top": {"bonds_to_the_slab_Å": {"Mo1–Mo(s)": [2.4, 2.45, 2.86, 2.94], "C2–Mo(s)": [2.26, 2.42], "H4–Mo(s)": [2.08], "C5–Mo(s)": [2.34], "C7–Mo(s)": [2.27, 2.45], "H8–Mo(s)": [1.81]}, "own_bonds_Å": {"C2–H3": 1.11, "C2–H4": 1.14, "Mo1–C5": 2.24, "C2–C5": 1.5, "C5–H6": 1.12, "Mo1–C7": 2.45, "C5–C7": 1.48, "C7–H9": 1.1}, "bader_charge_e": -1.06, "bader_charges_e": {"Mo1": 0.18, "C2": -0.39, "H3": 0.02, "H4": -0.02, "C5": -0.28, "H6": -0.0, "C7": -0.45, "H8": -0.15, "H9": 0.04}, "work_function_eV": {"clean": 4.84, "with_it": 4.11}, "d_band_centre_of_the_bonded_atoms_when_clean_eV": -0.21, "largest_move_of_a_slab_atom_Å": 0.12, "wavenumbers_cm-1": "999i 108 128 138 201 253 276 360 393 448 499 589 677 757 855 881 1000 1041 1071 1130 1229 1339 1636 2484 2698 2885 2939", "structure_Å": "Mo1 0.00 0.00 1.90; C2 -2.98 1.86 1.84; H3 -2.81 2.82 2.37; H4 -4.07 1.57 2.06; C5 -2.07 0.76 2.29; H6 -1.56 0.96 3.27; C7 -2.37 -0.64 1.93; H8 -3.87 -0.49 1.67; H9 -2.33 -1.37 2.75; Mo(s) -0.87 -1.33 0.11; Mo(s) -1.73 1.32 0.04; Mo(s) 1.90 -1.28 0.06; Mo(s) 0.97 1.29 0.06; Mo(s) -4.54 1.38 0.05; Mo(s) -3.52 -1.28 0.08"}}, "run_times": ["a search for a fragment's poses with the learned potential PET-MAD (73 atoms): 342 s on 16 vCPUs (AMD EPYC).", "a search for a step's saddles with the learned potential PET-MAD (73 atoms): 528 s on 16 vCPUs (AMD EPYC).", "rev-vdW-DF2 search for a saddle and its ends in our DFT code, with the learned potential PET-MAD choosing the steps, 2 runs (73 atoms): 410 to 881 s each on 16 vCPUs (AMD EPYC).", "rev-vdW-DF2 relaxation of a slab in our DFT code (64 atoms): 29 s on 16 vCPUs (AMD EPYC).", "rev-vdW-DF2 single point on a slab in our DFT code, with a search for lower electronic states, 3 runs (64 to 73 atoms): 19 to 383 s each on 16 vCPUs (AMD EPYC).", "r²SCAN+rVV10 single point on a slab in our DFT code, with a search for lower electronic states, 2 runs (64 to 73 atoms): 123 to 175 s each on 16 vCPUs (AMD EPYC).", "optB88-vdW single point on a slab in our DFT code, with a search for lower electronic states, 2 runs (64 to 73 atoms): 37 to 82 s each on 16 vCPUs (AMD EPYC).", "RPBE single point on a slab in our DFT code, with a search for lower electronic states, 2 runs (64 to 73 atoms): 32 to 72 s each on 16 vCPUs (AMD EPYC).", "searches for saddles and their ends with a learned potential, and not DFT (73 atoms): 17 s on one shared H100.", "rev-vdW-DF2 force constants of an adsorbate by finite differences in our DFT code, 2 runs (73 atoms): 333 to 615 s each on 16 vCPUs (AMD EPYC)."]}